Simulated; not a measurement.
{"formula": "ZnH4C4O4", "space_group": "C2/c", "property": "elastic stiffness", "method": {"name": "r²SCAN, from the stresses under strains of about 1% with the atoms relaxed, at 0 K", "program": "dft", "known_error": "In our tests of r²SCAN on semiconductors and insulators without moments, the bulk modulus was typically 6% from the measured one (167 crystals), and the shear modulus 4%, mostly too high (57)."}, "notes": ["The constants are the independent ones, in Voigt's notation, with x along a and y in the plane of a and b.", "The first three moduli are a polycrystal's, as Hill's means of Reuss's and Voigt's bounds, and they give the sound speeds and the Debye temperature. The hydrostatic bulk modulus is a single crystal's, in the limit of zero pressure. The minimum conductivity is Cahill's estimate of what vibrations alone would carry in the same solid fully disordered, at high temperature, and isn't the crystal's.", "Cahill's estimate counts every atom, as if the stiff vibrations within a molecule carried heat like the rest, so it may be far too high.", "An elastically stable crystal can still have unstable vibrations.", "The remaining notes are on the crystal's structure and ground state.", "The gap in r²SCAN is typically 20 to 30% too narrow, by our tests."], "caution": "Some of these results are doubtful; see the notes after them.", "values": {"bulk_modulus_GPa": 15.4, "shear_modulus_GPa": 7.8, "young_modulus_GPa": 19.9, "poisson_ratio": 0.28, "elastically_stable": true, "elastic_constants_GPa": {"C11": 52.5, "C12": 23.7, "C13": 24.4, "C22": 25.5, "C23": 9.4, "C33": 23.1, "C44": 9.9, "C55": 18.4, "C66": 20.7, "C15": 21.8, "C25": 1.2, "C35": 16.5, "C46": 0.6}, "density_g_per_cm3": 2.24, "hydrostatic_bulk_modulus_GPa": 6.8, "bulk_modulus_bounds_GPa": [6.8, 24.0], "shear_modulus_bounds_GPa": [2.8, 12.7], "universal_anisotropy_index": 20, "bulk_over_shear_modulus": 1.99, "young_moduli_along_x_y_z_GPa": [6.1, 4.4, 4.7], "linear_compressibilities_along_x_y_z_per_TPa": [68.8, -70.3, 151], "longitudinal_sound_speed_km_per_s": 3.39, "transverse_sound_speed_km_per_s": 1.86, "mean_sound_speed_km_per_s": 2.07, "debye_temperature_K": 283, "minimum_lattice_thermal_conductivity_W_per_m_K": 0.83}, "structure": {"cell": {"a": 7.09, "b": 6.622, "c": 11.725, "beta": 102.52}, "sites": [["Zn", "4e", 0, 0.0177, 0.25], ["H", "8f", 0.1194, 0.3564, 0.5914], ["H", "8f", 0.2145, 0.4969, 0.4932], ["C", "8f", 0.0985, 0.4966, 0.5412], ["C", "8f", 0.1338, 0.3322, 0.1278], ["O", "8f", 0.0071, 0.1955, 0.1185], ["O", "8f", 0.2133, 0.1728, 0.7929]], "relaxed_in": "r²SCAN", "starting_structure": "a measured one from the Crystallography Open Database"}, "ground_state": {"method": "r²SCAN", "program": "dft", "energy_above_hull_meV_per_atom": 104, "magnetic_order": "none"}, "notes_on_the_results": {"notes": ["The crystal is so anisotropic that its polycrystal's moduli are only a rough guide.", "Its softest strain costs so little that a small error could make it unstable, so the shear modulus, and all that follows from that, is rough."]}, "run_times": {"this_property": ["r²SCAN relaxation in a fixed cell for the elastic constants, 9 runs (26 atoms, 72 k-points): from 8 s (1 step) to 29 s (8 steps) on 16 vCPUs (AMD EPYC), summing to 3.0 min."]}}